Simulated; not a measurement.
{"material": "HfNi2", "space_group": "Fd-3m (227)", "method": "Plane-wave PAW DFT in our DFT code, on a perfect, fully ordered crystal, which may really be disordered, or stable only at another pressure or temperature. The main method, r²SCAN, relaxed it at 0 K within its space group, and searched its primitive cell for a lower electronic or magnetic state. Its Fermi surface is in r²SCAN, PBEsol, LAK (the meta-GGA of Lebeda, Aschebrock and Kümmel), HSE06 and r²SCAN with spin–orbit coupling, all from that structure and any moments, with no further search. Spin–orbit coupling is left out unless it's named. The interpolated bands were cut into sheets at a row of energies, for a thermal mean at 295 K, and Chambers's formula was summed over the electrons' semiclassical orbits on them, without magnetic breakdown. Except in any section on phonons, the scattering isn't calculated. Every state is assumed to have either the same mean free path λ or the same relaxation time, whose size then cancels from the weak-field Hall coefficient. In r²SCAN, PBEsol, LAK and r²SCAN with spin–orbit coupling the sheets are the program's coarser ones, since the run with the usual ones failed. The Hall tensors for assumed scattering in r²SCAN, PBEsol, LAK and r²SCAN with spin–orbit coupling, at 295 K, and any bands' parts of them, come instead from further runs, in which our own code summed the weak-field limit of Chambers's formula over the sheets' triangles, with no orbits. Those sheets were cut at the usual accuracy, though in r²SCAN, PBEsol, LAK and r²SCAN with spin–orbit coupling without the program's optional refinement.", "definitions": "The Hall tensor R is that of E = (R B) × J, and is negative for electrons. Its mean is a third of its trace. The Hall density is 1/|eR|, from that mean, and counts the carriers only for a single round pocket. ρλ is the resistivity times an equal path, and its mean is that of the mean conductivity. The Hall mobility is the size of the mean R over the mean resistivity, so in an anisotropic metal it mixes directions. It's left out where the anisotropy is extreme, or puts it above the mobility for every choice of axes. The ballistic conductance is per area of the named plane. x lies along a, y in the plane of a and b, and z at right angles to both.", "tests": "Our tests, as shares of a Hall tensor's largest component (or of 0.5e-10 m³/C, if that is more), for assumed scattering: in the main method, finer meshes and sheets moved about 4,000 metals' tensors at 0 K by a median 0.3%, about one in 100 by over 10%, and the worst by 56%. Our own sum over the triangles stands in for the orbits where the usual sheets failed, where ρλ differs over tenfold between directions, or where the tensors at 0 and 295 K lie very far apart. In PBEsol, VASP with BoltzTraP2 repeated 131 cells of up to 8 atoms within a median 2.5% for equal paths and 5% for equal times, though a tenth were over about 20% off, and the worst 73%. The finer settings moved the mean transverse magnetoresistance at 100 T nm by a median 0.3% of itself and up to 20%, where it's over 0.001%. HSE06's k-mesh is twice as coarse as the others', and neither it nor the phonons' meshes were tested.", "lab_check": "Our Hall coefficients missed their lab check, which was fixed beforehand for equal paths. In 15 nonmagnetic compounds at room temperature, two of them silicides and none an aluminide, the main method's differed from the measured ones by a median 59%, with one sign wrong, and 5 of 14 elements' signs were wrong too. For equal times the compounds' differed by 57%, with no sign wrong. With the phonons' own scattering they differed by 39%, with no sign wrong, in the 14 that gave a value. Most of the measurements are of films or were read off figures, and three doubtful ones were left out. Other studies of three of our worst misses, which we looked for only afterwards, differ from those used by up to tenfold and lie nearer to ours, so these figures may overstate our errors up to twofold.", "series": ["The Hf–Ni system: Hall coefficients", "Crystals in Fd-3m with 4 Ni and 2 X in the primitive cell: Hall coefficients", "Crystals in Fd-3m with 2 Hf and 4 X in the primitive cell: Hall coefficients"], "doubts": ["Some of these results are doubtful; see the notes after them."], "with_the_phonons'_scattering": {"method": "The linearised Boltzmann equation was solved at 295 K, at each functional's own 0 K lattice and without spin–orbit coupling, with harmonic phonons and their couplings from density-functional perturbation theory. It leaves out thermal expansion, anharmonicity, defects and all other scattering. The mean free path is ρλ over the resistivity, averaged over three axes.", "by_method": {"r²SCAN": {"Hall_coefficient_1e-10_m3_C": -2.4, "resistivity_uohm_cm": 57.1, "mean_free_path_nm": 2.73, "Hall_mobility_cm2_V_s": 4.2, "cell_lengths_A": [6.864, 6.864, 6.864]}}, "the_resistivity's_lab_check": "This method missed its lab check. At room temperature the main method differed from the measured phonon-limited resistivities of 10 compounds by a factor of 1.6 on average (7 too low). Studies of one compound can differ by 70%. It differed from 16 less certain values, most of which include defects' resistance, by a factor of 1.9 on average (15 too low)."}, "Hall_coefficient_at_295_K_for_assumed_scattering_1e-10_m3_C": {"r²SCAN": {"equal_mean_free_paths": 2.5, "equal_relaxation_times": 4.96}, "PBEsol": {"equal_mean_free_paths": 0.907, "equal_relaxation_times": 3.08}, "LAK": {"equal_mean_free_paths": 3.83, "equal_relaxation_times": 7.44}, "HSE06": {"equal_mean_free_paths": 3.79, "equal_relaxation_times": 6.12}, "r²SCAN with spin–orbit coupling": {"equal_mean_free_paths": 2.64, "equal_relaxation_times": 3.39}}, "its_mean_for_equal_paths": {"sign": "All 5 methods with a value have it positive, though they share that assumption.", "range_across_methods_1e-10_m3_C": 2.92, "as_percent_of_their_mean_size": 110.0}, "by_band_in_r²SCAN_for_equal_paths": {"about": "The bands near the Fermi level, upwards in energy, but for those with next to no part. Two that a screw axis sticks together on a face of the zone count as one.", "bands": [{"percent_of_the_conductivity": 4.2, "part_of_the_mean_Hall_coefficient_1e-10_m3_C": 1.13}, {"percent_of_the_conductivity": 53.7, "part_of_the_mean_Hall_coefficient_1e-10_m3_C": 4.07}, {"percent_of_the_conductivity": 26.7, "part_of_the_mean_Hall_coefficient_1e-10_m3_C": -1.69}, {"percent_of_the_conductivity": 6.8, "part_of_the_mean_Hall_coefficient_1e-10_m3_C": -0.699}, {"percent_of_the_conductivity": 8.6, "part_of_the_mean_Hall_coefficient_1e-10_m3_C": -0.309}]}, "magnetoresistance": {"about": "The rise of the resistivity in a field, in % and to no finer than 0.001, for equal paths. It depends only on the field times the path. A mean is over fields and currents along x, y and z. These values have no lab check.", "transverse_mean": {"r²SCAN": {"100 T nm": 1.3, "1000 T nm": 50.0}, "PBEsol": {"100 T nm": 1.6, "1000 T nm": 49.0}, "LAK": {"100 T nm": 1.5, "1000 T nm": 62.0}, "HSE06": {"100 T nm": 1.6, "1000 T nm": 57.0}, "r²SCAN with spin–orbit coupling": {"100 T nm": 1.1, "1000 T nm": 49.0}}, "longitudinal_mean": {"r²SCAN": {"100 T nm": 0.36, "1000 T nm": 5.7}, "PBEsol": {"100 T nm": 0.48, "1000 T nm": 6.4}, "LAK": {"100 T nm": 0.37, "1000 T nm": 7.3}, "HSE06": {"100 T nm": 0.45, "1000 T nm": 5.9}, "r²SCAN with spin–orbit coupling": {"100 T nm": 0.26, "1000 T nm": 4.7}}}, "Fermi_surface": {"r²SCAN": {"rho_lambda_1e-16_ohm_m2": 15.6, "mean_speed_1e5_m_s": 3.17, "ballistic_conductance_1e15_S_m2": {"(001)": 0.458, "(110)": 0.48, "(111)": 0.498}}, "PBEsol": {"rho_lambda_1e-16_ohm_m2": 14.6, "mean_speed_1e5_m_s": 3.04, "ballistic_conductance_1e15_S_m2": {"(001)": 0.493, "(110)": 0.511, "(111)": 0.527}}, "LAK": {"rho_lambda_1e-16_ohm_m2": 18.1, "mean_speed_1e5_m_s": 3.0, "ballistic_conductance_1e15_S_m2": {"(001)": 0.397, "(110)": 0.414, "(111)": 0.429}}, "HSE06": {"rho_lambda_1e-16_ohm_m2": 17.9, "mean_speed_1e5_m_s": 4.51, "ballistic_conductance_1e15_S_m2": {"(001)": 0.402, "(110)": 0.414, "(111)": 0.432}}, "r²SCAN with spin–orbit coupling": {"rho_lambda_1e-16_ohm_m2": 16.6, "mean_speed_1e5_m_s": 2.99, "ballistic_conductance_1e15_S_m2": {"(001)": 0.43, "(110)": 0.451, "(111)": 0.466}}}, "at_0_K": {"Hall_coefficient_1e-10_m3_C": {"r²SCAN": {"equal_mean_free_paths": 2.74, "equal_relaxation_times": 5.19}}, "largest_change_of_a_component_with_finer_meshes_and_sheets_in_r²SCAN": {"equal_mean_free_paths": {"1e-10_m3_C": 0.004, "percent_of_the_largest_component": 0.1}, "equal_relaxation_times": {"1e-10_m3_C": 0.003, "percent_of_the_largest_component": 0.1}}}, "copper_calculated_likewise": {"Hall_coefficient_at_295_K_1e-10_m3_C": {"with_the_phonons'_scattering": {"r²SCAN": -0.399, "PBEsol": -0.389, "RPBE": -0.477}, "equal_mean_free_paths": {"r²SCAN": -0.357, "PBEsol": -0.358, "LAK": -0.35, "HSE06": -0.375}, "equal_relaxation_times": {"r²SCAN": -0.452, "PBEsol": -0.453, "LAK": -0.444, "HSE06": -0.472}}, "transverse_magnetoresistance_at_100_T_nm_percent": {"r²SCAN": 0.027, "PBEsol": 0.027, "LAK": 0.027, "HSE06": 0.028}}, "structure_in_r²SCAN": {"conventional_cell": {"lengths_A": [6.8636, 6.8636, 6.8636], "angles_deg": [90.0, 90.0, 90.0]}, "primitive_vectors_A": [[0.0, 3.4318, 3.4318], [3.4318, 0.0, 3.4318], [3.4318, 3.4318, 0.0]], "fractional_sites": [["Hf", 0.75, 0.75, 0.75], ["Hf", 0.5, 0.5, 0.5], ["Ni", 0.125, 0.125, 0.125], ["Ni", 0.125, 0.125, 0.625], ["Ni", 0.125, 0.625, 0.125], ["Ni", 0.625, 0.125, 0.125]]}, "notes_on_the_results": {"doubts": ["In HSE06 the program warned of a possible lower state, with a gap or unpaired spins, though true metals can get that warning too. None was searched for.", "The mean Hall coefficient's sign depends on the scattering: r²SCAN's for equal paths is the opposite of that for the phonons' own scattering in r²SCAN, and so may be wrong.", "In PBEsol the Hall tensor's terms change sharply with energy, which our row of energies may not resolve, so at 295 K it may be 10% off or more."]}, "run_times": ["r²SCAN relaxation of the crystal, with a search for lower electronic states, in our DFT code (6 atoms): 70 s on 32 vCPUs (AMD EPYC 9755).", "r²SCAN Fermi sheets at 295 K, with their orbits in a magnetic field, in our DFT code, in which at least one calculation stopped for want of memory: 59 s on 16 vCPUs (AMD EPYC).", "r²SCAN Fermi sheets at 295 K, with their orbits in a magnetic field, in our DFT code (6 atoms): 60 s on 16 vCPUs (AMD EPYC 9755).", "r²SCAN Fermi sheets at 0 K, with their orbits in a magnetic field, in our DFT code, 2 runs (6 atoms): 19 to 26 s each on 16 vCPUs (AMD EPYC, Intel Xeon).", "PBEsol Fermi sheets at 295 K, with their orbits in a magnetic field, in our DFT code, in which at least one calculation stopped for want of memory: 44 s on 16 vCPUs (AMD EPYC 9R45).", "PBEsol Fermi sheets at 295 K, with their orbits in a magnetic field, in our DFT code (6 atoms): 24 s on 16 vCPUs (Intel Xeon).", "LAK Fermi sheets at 295 K, with their orbits in a magnetic field, in our DFT code, in which at least one calculation stopped for want of memory: 96 s on 16 vCPUs (AMD EPYC).", "LAK Fermi sheets at 295 K, with their orbits in a magnetic field, in our DFT code (6 atoms): 80 s on 16 vCPUs (AMD EPYC).", "HSE06 Fermi sheets at 295 K, with their orbits in a magnetic field, in our DFT code (6 atoms): 195 s on 16 vCPUs (Intel Xeon).", "r²SCAN with spin–orbit coupling Fermi sheets at 295 K, with their orbits in a magnetic field, in our DFT code, in which at least one calculation stopped for want of memory: 79 s on 16 vCPUs (AMD EPYC).", "r²SCAN with spin–orbit coupling Fermi sheets at 295 K, with their orbits in a magnetic field, in our DFT code (6 atoms): 48 s on 16 vCPUs (Intel Xeon).", "r²SCAN phonons and their Hall coefficient, in our DFT code (6 atoms): 1,379 s on 32 vCPUs (AMD EPYC).", "r²SCAN Fermi sheets at 295 K, for the sum over their triangles, in our DFT code (6 atoms): 74 s on 16 vCPUs (AMD EPYC).", "PBEsol Fermi sheets at 295 K, for the sum over their triangles, in our DFT code (6 atoms): 66 s on 16 vCPUs (AMD EPYC).", "LAK Fermi sheets at 295 K, for the sum over their triangles, in our DFT code (6 atoms): 66 s on 16 vCPUs (AMD EPYC).", "r²SCAN with spin–orbit coupling Fermi sheets at 295 K, for the sum over their triangles, in our DFT code, in which at least one calculation stopped for want of memory: 142 s on 16 vCPUs (Intel Xeon).", "r²SCAN with spin–orbit coupling Fermi sheets at 295 K, for the sum over their triangles, in our DFT code (6 atoms): 244 s on 32 vCPUs (Intel Xeon)."]}